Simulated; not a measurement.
{"formula": "C4O8N8Cl4", "space_group": "P2_1/c", "property": "spin–orbit splittings at the band edges", "method": {"name": "r²SCAN with spin–orbit coupling", "program": "dft", "known_error": "In our tests on 11 semiconductors with no atom heavier than tellurium, r²SCAN's split-off energies were typically 5% under the measured ones (in Carrier and Wei, arXiv:cond-mat/0403409), while its gaps are usually too narrow, and its spin splittings have had only one test against measurement (Sakano et al., arXiv:1205.3005)."}, "notes": ["The bands, and so the gap, were made self-consistent with spin–orbit coupling, with no atom moved.", "The crystal has an inversion, which with time reversal keeps every level twofold, so no band's spins are split.", "Coordinates of k are in the reciprocal axes of the conventional cell."], "caution": "The crystal's structure or ground state is in some doubt; see the notes after the results.", "structure": {"cell": {"a": 7.729, "b": 7.004, "c": 13.313, "beta": 113.41}, "sites": [["C", "4e", 0.0307, 0.1991, 0.0842], ["C", "4e", 0.167, 0.7394, 0.4241], ["O", "4e", 0.1526, 0.0757, 0.4142], ["O", "4e", 0.1777, 0.5721, 0.7772], ["O", "4e", 0.2351, 0.6897, 0.1095], ["O", "4e", 0.4698, 0.6996, 0.0585], ["N", "4e", 0.0709, 0.0477, 0.0293], ["N", "4e", 0.1585, 0.1929, 0.6515], ["N", "4e", 0.166, 0.5643, 0.8646], ["N", "4e", 0.3055, 0.7141, 0.0441], ["Cl", "4e", 0.2543, 0.5591, 0.3702], ["Cl", "4e", 0.3836, 0.2629, 0.1723]], "relaxed_in": "r²SCAN+rVV10", "starting_structure": "a measured one from the Crystallography Open Database"}, "values": {"r²SCAN_gap_without_the_coupling_eV": 1.4, "r²SCAN_gap_with_the_coupling_eV": 1.4, "valence_top_at": "near k = (0, 0.42, 0)", "conduction_bottom_at": "Γ", "valence_spin_splitting_meV": 0, "valence_spin_splitting_coefficient_α_eV_Å": 0, "conduction_spin_splitting_meV": 0, "conduction_spin_splitting_coefficient_α_eV_Å": 0}, "ground_state": {"method": "r²SCAN+rVV10", "program": "dft", "energy_above_hull_meV_per_atom": 821, "magnetic_order": "none"}, "notes_on_the_results": {"notes": ["Without the coupling, neither edge is a threefold level that lies clear of the other bands, so no split-off energy is given.", "The remaining notes are on the crystal's structure and ground state.", "In our tests on crystals of molecules, so narrow a gap in r²SCAN+rVV10 was typically 25 to 40% narrower than HSE06's, which may itself be too narrow."]}, "run_times": {"this_property": ["r²SCAN single point, 2 runs (48 atoms): 6 s (18 k-points) and 28 s (60 k-points) on 16 vCPUs.", "r²SCAN single point with band energies, 3 runs (48 atoms, 18 k-points): from 10 s (bands at 8 k-points) to 29 s (bands at 69 k-points) on 16 vCPUs (Intel Xeon), summing to 60 s.", "r²SCAN+SOC single point with band energies (48 atoms, 18 k-points, with a search for the band edges over many further k-points): 44 s on 16 vCPUs (Intel Xeon).", "Together these used 37 vCPU-minutes."]}}